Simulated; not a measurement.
{"formula": "Sc5Au", "space_group": "C2/m", "property": "a calculation that gave no result", "of": {"calculation": "magnetocrystalline anisotropy", "settings": {"functional": "r2SCAN", "self-consistent": false}}, "method": {"name": "magnetocrystalline anisotropy, for the crystal as relaxed in r²SCAN", "program": "dft"}, "notes": ["The remaining notes are on the crystal's structure and ground state.", "r²SCAN can give a metal moments that are too large, or that the real one lacks, and can choose the wrong order."], "structure": {"cell": {"a": 11.217, "b": 3.428, "c": 7.831, "beta": 112.68}, "sites": [["Sc", "2a", 0, 0, 0], ["Sc", "4i", 0.3268, 0, 0.1958], ["Sc", "4i", 0.357, 0, 0.6371], ["Au", "2c", 0, 0, 0.5]], "relaxed_in": "r²SCAN", "starting_structure": "a calculated one from the Alexandria database"}, "ground_state": {"method": "r²SCAN", "program": "dft", "energy_above_hull_meV_per_atom": 105, "magnetic_order": "ferromagnetic"}, "notes_on_the_results": {"notes": ["The anisotropy is not settled, since the spins' response to spin–orbit coupling could not be solved."]}, "run_times": {"this_calculation": ["r²SCAN single point with force-theorem magnetic anisotropy, stopped by an error (6 atoms, 288 k-points, spin-polarised): 33 s on 16 vCPUs (Intel Xeon)."]}}